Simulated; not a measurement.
{"formula": "SrCa2AgN", "space_group": "P4/mmm", "property": "electric field gradients and quadrupole couplings", "method": {"name": "r²SCAN+rVV10", "program": "dft", "known_error": "In our tests on 74 crystals, 83 quadrupole couplings of various elements lay typically 10% from the measured ones, and within 25% four times in five, though small ones can be far off."}, "notes": ["The gradients are for atoms at rest. Vzz is the tensor's principal value of largest size. A coupling is the size of eQVzz/h, for the isotope's tabulated quadrupole moment Q (Stone, IAEA, INDC(NDS)-0833, 2021)."], "caution": "Some of these results are doubtful; see the notes after them.", "structure": {"cell": {"a": 4.831, "c": 5.24}, "sites": [["Sr", "1a", 0, 0, 0], ["Ca", "2e", 0, 0.5, 0.5], ["Ag", "1c", 0.5, 0.5, 0], ["N", "1b", 0, 0, 0.5]], "relaxed_in": "r²SCAN+rVV10", "starting_structure": "a calculated one from the Alexandria database"}, "values": {"sites": {"Sr": {"Vzz_1e21_V_per_m2": -18.6, "asymmetry": 0.0, "isotope": "87Sr", "quadrupole_coupling_size_MHz": 137, "highest_NQR_line_MHz": 22.9}, "Ca": {"Vzz_1e21_V_per_m2": -10.7, "asymmetry": 0.11, "isotope": "43Ca", "quadrupole_coupling_size_MHz": 10.6, "highest_NQR_line_MHz": 2.26}, "Ag": {"Vzz_1e21_V_per_m2": -5.02, "asymmetry": 0.0}, "N": {"Vzz_1e21_V_per_m2": 0.27, "asymmetry": 0.0, "Vzz_axis": "along c (towards a neighbouring Sr)", "isotope": "14N", "quadrupole_coupling_size_MHz": 0.134, "highest_NQR_line_MHz": 0.1}}}, "ground_state": {"method": "r²SCAN+rVV10", "program": "dft", "energy_above_hull_meV_per_atom": 92, "magnetic_order": "none"}, "notes_on_the_results": {"notes": ["By Löwdin's projections, N's p orbital along the axis of Vzz holds 1.44 electrons, and the two across it 1.45 each on average. These counts move charge from anions to cations, so they compare only between sites with like neighbours, and to about 0.03 electron. In our tests an imbalance of under 0.2 electron followed the gradient poorly.", "At Sr, Ca and Ag, a coarser mesh of k-points may change the gradient by up to a quarter, or by 0.04 × 10²¹ V/m² where it is small."]}, "run_times": {"this_property": ["r²SCAN+rVV10 single point with electric field gradients (5 atoms, 3,168 k-points): 13 s on 16 vCPUs (Intel Xeon).", "r²SCAN+rVV10 single point with electric field gradients (5 atoms, 1,536 k-points): 9 s on 4 vCPUs (AMD EPYC).", "r²SCAN+rVV10 single point (5 atoms, 700 k-points): 8 s on 4 vCPUs (AMD EPYC).", "Together these used 4.6 vCPU-minutes."]}}